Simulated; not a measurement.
{"material": "amorphous SiO₂/largely crystalline HfO₂ with an oxide layer of 50% Ba and 50% P", "family": "dipole layers between amorphous silica and largely crystalline hafnia", "design": {"dopant": "P", "codopant": "Ba", "share": 50}, "added_cations_1e14_per_cm2": {"Ba": 3.63, "P": 3.63}, "method": "Learned potentials made this structure. NEP89 quenched the two films, and PET-MAD relaxed them, and then, with every mass set to 25 u, melted the middle of the stack at 5000 K, held it at 3200 K for 4.5 ps, cooled it to 1400 K in 9 ps and then to 100 K, and relaxed it. r²SCAN at 500 eV (PAW, Γ point, dipole correction) then relaxed it for up to 12 steps, towards 0.12 eV/Å. Atoms tagged 0 stayed where the potentials put them, and those tagged 2 moved as one body. The undoped stacks' and crystalline oxides' values were calculated beforehand in the DFT code, with the same PAW files. A threshold shift is the vacuum step of a blank, which is the same stack with a layer of HfO₂, less this stack's. In trials with P alone, no chain of bonds joined the silica to the hafnia in 3 of 16 cells. The shift of such a cell is that of two separate faces with the oxide between them, and not of a bonded gate stack.", "check_against_measurements": "This method missed its check: for six elements, differences between mean shifts were 0.32 V off, where 0.25 was allowed and predicting no change gives 0.44. That supports a large change's direction, and not its size. The other quantities are unchecked. No measured shift was compared for Ba. No measured shift was compared for P.", "limits": "There is no silicon channel, gate metal or fixed charge, and the layer was put at the interface by hand. The potentials have no explicit long-range electrostatics. PET-MAD's energies favour large dipoles more than r²SCAN's do, so it probably exaggerates differences between layers. The slab's free faces can set its gap. The melt's height is fixed by an assumed volume for each oxide, which the added thickness mostly repeats.", "note": "This is one small glass. Its step scatters from glass to glass by 0.6 to 1.2 V, depending on the layer, so only the mean of many is a prediction. A state's shares are as the DFT code divides it among the atoms, and another division would give other shares.", "zero_of_the_shifts": "The blank only adds HfO₂ to HfO₂, which should shift nothing, yet its vacuum step lies 0.26 ± 0.05 V from that of the stack with no layer, for an unknown cause. So the zero of these shifts is unsure by about that much, and those from the blank were mostly more negative than the measured ones.", "threshold_shift_of_all_cells_V": {"mean": -0.84, "standard_error": 0.082, "cells": 128, "mean_from_the_stack_with_no_layer": -0.575}, "r2SCAN": {"vacuum_step_hafnia_less_silica_eV": -1.854, "slab_gap_eV": 4.245, "highest_filled_state_shares": {"Si": 0.01, "O": 0.96, "Hf": 0.0, "P": 0.02, "Ba": 0.01}, "lowest_empty_state_shares": {"Si": 0.0, "O": 0.41, "Hf": 0.58, "P": 0.0, "Ba": 0.0}, "threshold_shift_V": 0.16, "largest_force_left_eV_per_angstrom": 0.448, "dopants": {"Ba": {"effective_coordination_number": 6.72, "oxygen_bond_angstrom": 2.752, "share_of_its_oxygens_on_Si": 0.3, "share_of_its_oxygens_on_Hf": 0.61}, "P": {"effective_coordination_number": 3.93, "oxygen_bond_angstrom": 1.54, "share_of_its_oxygens_on_Si": 0.12, "share_of_its_oxygens_on_Hf": 0.69}}, "Si_O_Si_bridges": 46, "oxygens_on_one_Si": 5, "O_O_bonds": 0}, "structure_from_the_learned_potentials": {"cell_angstrom": [10.5, 10.5, 30.0], "elements": "Si O O O O O Si O O O O O Si Si O Si O O O Si O O O Si O Si Si Si O O Si Si O Si Si Si O O O Si Si O Si O O Si O O O O O Si O Si O O O O Si O Si O Si O O O O O O O O O O O O O O O Hf Hf O O O O O Hf Hf Hf Hf O O O O O O O Hf O Hf Hf O Hf O Hf Hf O O O O O Hf O O O O O O Hf O O O Hf O O Hf Hf O Hf O O Hf O Hf Hf O Hf O O O O O O Hf Hf O O P P O Ba P Ba O O Ba O O Ba O O O O O P O O", "tags": "1101111100111111100001001000011101100010000010000010101010100010111001111112221212212121112122112122222122211121121221121211111222122122111222111111111111111111111111", "positions_angstrom": [[10.371, 1.887, 11.774], [1.559, 5.711, 12.791], [5.498, 1.942, 7.819], [5.486, 7.951, 12.091], [8.9, 2.114, 12.596], [3.607, 7.593, 10.223], [2.425, 6.714, 9.475], [0.753, 5.529, 16.12], [8.62, 5.064, 6.719], [3.021, 6.167, 8.025], [3.824, 1.172, 12.577], [7.906, 3.767, 10.943], [4.948, 8.472, 10.641], [7.48, 2.83, 12.198], [4.39, 5.754, 12.733], [7.128, 4.825, 14.788], [6.924, 5.988, 11.48], [2.45, 4.68, 5.816], [6.457, 4.384, 8.048], [3.416, 8.642, 6.28], [3.221, 0.674, 7.459], [8.288, 5.817, 9.239], [1.993, 8.897, 7.076], [6.089, 3.212, 6.997], [8.604, 4.937, 15.515], [8.752, 9.887, 7.341], [2.376, 6.126, 6.51], [6.188, 8.374, 7.831], [5.011, 3.895, 5.993], [4.036, 1.774, 9.973], [2.995, 5.126, 13.254], [4.795, 1.121, 11.283], [9.232, 0.253, 6.042], [8.24, 5.354, 10.777], [0.668, 5.126, 11.517], [0.744, 7.982, 7.603], [3.233, 3.182, 7.812], [9.786, 8.64, 7.514], [1.136, 7.659, 9.14], [7.53, 5.58, 7.835], [8.826, 3.444, 6.62], [0.48, 1.343, 7.659], [0.002, 1.269, 6.1], [3.533, 9.895, 5.25], [1.747, 5.483, 10.312], [3.462, 3.5, 6.212], [7.404, 2.807, 6.149], [4.726, 8.61, 7.213], [8.807, 0.345, 8.66], [3.287, 2.171, 5.306], [6.624, 6.263, 14.029], [3.953, 1.818, 8.361], [1.186, 1.622, 12.751], [2.821, 0.724, 5.853], [3.074, 3.579, 12.861], [9.991, 2.781, 5.692], [6.228, 1.855, 11.703], [9.069, 2.975, 8.162], [5.866, 6.459, 12.594], [6.768, 6.92, 7.413], [9.789, 1.638, 8.719], [0.836, 6.633, 6.672], [2.66, 2.063, 13.268], [7.237, 9.408, 7.167], [4.851, 10.064, 10.87], [10.397, 1.816, 10.162], [0.304, 3.596, 11.786], [3.229, 7.18, 5.599], [1.272, 0.677, 5.338], [9.688, 5.828, 11.378], [7.122, 3.684, 13.56], [6.044, 8.351, 9.444], [1.13, 4.152, 20.519], [8.964, 5.537, 21.175], [8.994, 1.905, 20.994], [10.075, 5.352, 24.701], [2.018, 5.358, 24.74], [7.586, 3.61, 22.932], [2.563, 4.827, 19.359], [0.87, 0.103, 24.321], [0.84, 1.109, 19.583], [10.112, 3.602, 22.744], [2.019, 8.852, 24.74], [8.583, 0.031, 19.185], [4.819, 5.364, 24.682], [9.989, 0.001, 20.639], [3.45, 8.857, 23.206], [9.73, 3.896, 20.392], [5.085, 7.152, 20.607], [5.978, 9.069, 20.62], [4.821, 1.864, 24.684], [1.493, 6.649, 19.525], [10.112, 7.104, 22.744], [4.86, 7.109, 22.724], [0.742, 8.94, 20.333], [3.782, 1.889, 21.123], [8.703, 5.36, 23.228], [3.97, 5.303, 20.986], [8.702, 1.86, 23.228], [0.87, 7.105, 24.323], [7.588, 7.112, 22.933], [6.11, 0.112, 24.316], [4.819, 8.862, 24.68], [2.482, 8.516, 19.424], [0.871, 3.604, 24.323], [2.332, 0.104, 22.922], [4.859, 3.607, 22.728], [4.275, 3.713, 19.023], [10.316, 8.055, 16.192], [6.625, 6.866, 19.432], [6.112, 3.611, 24.315], [9.701, 2.656, 18.523], [6.043, 1.381, 20.083], [7.259, 5.362, 24.745], [9.208, 7.75, 18.661], [2.334, 3.607, 22.926], [10.075, 8.86, 24.7], [9.461, 6.355, 16.986], [1.227, 9.121, 13.156], [2.021, 1.854, 24.74], [6.763, 1.457, 17.358], [6.112, 7.112, 24.313], [5.996, 4.517, 15.868], [2.622, 7.372, 16.174], [7.536, 8.686, 19.347], [8.809, 8.805, 15.218], [3.518, 8.737, 21.1], [3.451, 1.857, 23.208], [7.262, 1.863, 24.75], [7.584, 0.114, 22.934], [5.254, 3.327, 20.624], [7.259, 8.863, 24.746], [3.45, 5.359, 23.208], [4.563, 0.103, 20.537], [2.331, 7.107, 22.921], [8.702, 8.863, 23.227], [8.804, 8.748, 21.06], [9.782, 5.344, 18.806], [0.54, 1.112, 17.059], [4.858, 0.11, 22.727], [10.079, 1.854, 24.697], [10.11, 0.1, 22.741], [10.119, 7.005, 20.277], [7.726, 1.888, 19.118], [4.991, 0.169, 16.108], [10.027, 0.083, 11.899], [0.642, 1.958, 18.305], [6.359, 0.077, 16.716], [9.216, 8.57, 13.256], [10.226, 2.695, 15.051], [2.23, 5.912, 16.143], [5.364, 6.85, 16.814], [6.392, 9.475, 17.815], [2.539, 1.91, 14.853], [4.26, 2.784, 16.574], [3.437, 10.185, 18.926], [7.85, 7.385, 16.29], [2.061, 9.842, 15.495], [10.068, 10.448, 14.492], [2.966, 5.23, 14.91], [3.942, 7.191, 19.0], [7.475, 10.264, 15.705], [7.178, 3.644, 19.884], [10.338, 9.682, 13.093], [1.7, 3.049, 18.174], [2.933, 5.209, 17.317]]}, "structure_after_r2SCAN": {"cell_angstrom": [10.5, 10.5, 30.0], "elements": "Si O O O O O Si O O O O O Si Si O Si O O O Si O O O Si O Si Si Si O O Si Si O Si Si Si O O O Si Si O Si O O Si O O O O O Si O Si O O O O Si O Si O Si O O O O O O O O O O O O O O O Hf Hf O O O O O Hf Hf Hf Hf O O O O O O O Hf O Hf Hf O Hf O Hf Hf O O O O O Hf O O O O O O Hf O O O Hf O O Hf Hf O Hf O O Hf O Hf Hf O Hf O O O O O O Hf Hf O O P P O Ba P Ba O O Ba O O Ba O O O O O P O O", "tags": "1101111100111111100001001000011101100010000010000010101010100010111001111112221212212121112122112122222122211121121221121211111222122122111222111111111111111111111111", "positions_angstrom": [[10.432, 1.845, 11.738], [1.525, 5.691, 12.781], [5.498, 1.942, 7.819], [5.491, 7.824, 12.062], [8.952, 2.048, 12.556], [3.593, 7.528, 10.234], [2.4, 6.683, 9.471], [0.76, 5.222, 16.013], [8.62, 5.064, 6.719], [3.021, 6.167, 8.025], [3.928, 1.389, 12.58], [7.966, 3.642, 10.831], [4.914, 8.419, 10.648], [7.523, 2.683, 12.059], [4.342, 5.622, 12.712], [7.103, 4.6, 14.61], [6.822, 5.794, 11.342], [2.45, 4.68, 5.816], [6.457, 4.384, 8.048], [3.416, 8.642, 6.28], [3.221, 0.674, 7.459], [8.32, 5.799, 9.221], [1.993, 8.897, 7.076], [6.089, 3.212, 6.997], [8.59, 4.627, 15.299], [8.752, 9.887, 7.341], [2.376, 6.126, 6.51], [6.188, 8.374, 7.831], [5.011, 3.895, 5.993], [4.044, 1.719, 9.964], [2.934, 5.196, 13.381], [4.809, 1.071, 11.259], [9.232, 0.253, 6.042], [8.229, 5.248, 10.722], [0.652, 5.075, 11.514], [0.744, 7.982, 7.603], [3.233, 3.182, 7.812], [9.786, 8.64, 7.514], [1.132, 7.651, 9.141], [7.53, 5.58, 7.835], [8.826, 3.444, 6.62], [0.48, 1.343, 7.659], [0.002, 1.269, 6.1], [3.533, 9.895, 5.25], [1.71, 5.452, 10.298], [3.462, 3.5, 6.212], [7.404, 2.807, 6.149], [4.726, 8.61, 7.213], [8.807, 0.345, 8.66], [3.287, 2.171, 5.306], [6.664, 6.084, 13.887], [3.953, 1.818, 8.361], [1.243, 1.535, 12.698], [2.821, 0.724, 5.853], [2.923, 3.599, 13.484], [9.991, 2.781, 5.692], [6.327, 1.664, 11.544], [9.069, 2.975, 8.162], [5.827, 6.301, 12.494], [6.768, 6.92, 7.413], [9.789, 1.638, 8.719], [0.836, 6.633, 6.672], [2.644, 1.978, 13.372], [7.237, 9.408, 7.167], [4.706, 9.981, 10.997], [10.447, 1.82, 10.134], [0.379, 3.534, 11.794], [3.229, 7.18, 5.599], [1.272, 0.677, 5.338], [9.641, 5.717, 11.402], [7.008, 3.508, 13.373], [6.014, 8.4, 9.448], [1.114, 3.516, 20.267], [8.968, 4.971, 20.928], [8.982, 1.326, 20.741], [10.084, 4.763, 24.439], [2.027, 4.769, 24.478], [7.595, 3.021, 22.67], [2.567, 4.233, 19.182], [0.879, -0.486, 24.058], [0.868, 0.64, 19.396], [10.121, 3.013, 22.481], [2.028, 8.263, 24.478], [8.641, -0.51, 18.924], [4.828, 4.775, 24.42], [10.046, -0.577, 20.375], [3.459, 8.268, 22.943], [9.708, 3.333, 20.127], [5.132, 6.615, 20.366], [6.015, 8.528, 20.346], [4.83, 1.274, 24.421], [1.539, 6.028, 19.472], [10.121, 6.515, 22.482], [4.87, 6.52, 22.461], [0.784, 8.398, 19.982], [3.777, 1.292, 20.863], [8.712, 4.771, 22.966], [3.996, 4.689, 20.752], [8.711, 1.271, 22.965], [0.879, 6.516, 24.06], [7.597, 6.523, 22.67], [6.12, -0.477, 24.053], [4.828, 8.272, 24.417], [2.48, 7.866, 18.995], [0.88, 3.015, 24.06], [2.341, -0.485, 22.66], [4.868, 3.018, 22.465], [4.261, 3.117, 18.772], [10.261, 7.623, 15.787], [6.676, 6.363, 19.144], [6.121, 3.022, 24.053], [9.705, 2.126, 18.261], [6.014, 0.788, 19.785], [7.268, 4.773, 24.483], [9.291, 7.286, 18.424], [2.343, 3.018, 22.663], [10.084, 8.271, 24.437], [9.408, 6.006, 16.777], [1.214, 8.957, 12.914], [2.03, 1.264, 24.478], [6.801, 1.014, 17.067], [6.121, 6.523, 24.05], [5.964, 4.309, 15.682], [2.263, 7.162, 16.894], [7.561, 8.177, 19.063], [8.755, 8.395, 14.871], [3.539, 8.141, 20.812], [3.46, 1.268, 22.946], [7.271, 1.274, 24.488], [7.593, -0.476, 22.671], [5.242, 2.73, 20.371], [7.268, 8.274, 24.484], [3.459, 4.77, 22.945], [4.519, -0.508, 20.256], [2.34, 6.518, 22.658], [8.711, 8.274, 22.964], [8.83, 8.186, 20.8], [9.788, 4.858, 18.57], [0.545, 0.532, 16.888], [4.868, -0.479, 22.464], [10.088, 1.265, 24.434], [10.119, -0.489, 22.479], [10.136, 6.449, 20.058], [7.714, 1.309, 18.906], [4.955, -0.262, 15.882], [10.051, 0.042, 11.787], [0.661, 1.43, 18.092], [6.336, -0.361, 16.46], [9.206, 8.386, 12.886], [10.206, 2.329, 15.084], [2.146, 5.757, 16.264], [5.344, 6.601, 16.584], [6.387, 9.07, 17.586], [2.484, 1.465, 14.877], [4.376, 2.4, 16.33], [3.45, 9.568, 18.625], [7.814, 7.073, 16.146], [2.029, 9.43, 15.314], [10.01, 10.124, 14.335], [2.961, 5.861, 14.916], [4.002, 6.551, 18.795], [7.388, 9.796, 15.398], [7.178, 3.07, 19.654], [10.32, 9.51, 12.879], [1.691, 2.538, 17.886], [2.939, 4.786, 17.114]]}, "run_times": ["melt and quench of 2 cells with the learned potential PET-MAD, 64 runs (166 atoms): 2,567 to 7,205 s each on 4 vCPUs (AMD EPYC, Intel Xeon).", "r²SCAN relaxation, 128 runs (166 atoms): 124 to 1,775 s each on 16 vCPUs (AMD EPYC, Intel Xeon).", "HSE06 single point, 4 runs (166 atoms): 391 to 830 s each on 16 vCPUs (AMD EPYC)."]}